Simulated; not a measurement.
{"formula": "BaPdSeO6", "space_group": "P312", "property": "band gap under pressure", "method": {"name": "r²SCAN, from cells of slightly less and more volume with the shape and atoms relaxed, at 0 K", "program": "dft", "known_error": "In our tests of r²SCAN on nine mostly stiff crystals without moments, the gap's dE/d ln V was on average 1.0 eV from the measured one and its dE/dP 7 meV per GPa, though a soft crystal's error per GPa can be many times that."}, "notes": ["The remaining notes are on the crystal's structure and ground state.", "In our tests on compounds of Rh, Ir, Pd, Pt or Au with oxygen or a halogen, the gap in r²SCAN was typically 30 to 50% narrower than HSE06's, which may itself be too wide."], "structure": {"cell": {"a": 5.055, "c": 5.807}, "sites": [["Ba", "1a", 0, 0, 0], ["Pd", "1d", "1/3", "2/3", 0.5], ["Se", "1f", "2/3", "1/3", 0.5], ["O", "6l", 0.3886, 0.0277, 0.6796]], "relaxed_in": "r²SCAN", "starting_structure": "a calculated one from the Alexandria database"}, "values": {"gap_slope_with_pressure_meV_per_GPa": 27.0, "gap_slope_with_log_volume_eV": -2.83, "least_direct_gap_slope_with_log_volume_eV": -2.84, "hydrostatic_bulk_modulus_GPa": 105}, "ground_state": {"method": "r²SCAN", "program": "dft", "energy_above_hull_meV_per_atom": 113, "band_gap_eV": 1.94, "magnetic_order": "none"}, "notes_on_the_results": {"notes": ["With 2% less and more volume (steps of 0.02 in ln V), and the shape and atoms relaxed, the pressure changes by +2.20 and −2.00 GPa, which is a bulk modulus of 105 GPa. Each 1% of volume changes a by 0.24% and c by 0.53%.", "The r²SCAN gap changes by +57 meV when squeezed and by −56 meV when stretched, so dE/d ln V is −2.83 eV and dE/dP is 27.0 meV per GPa.", "The gap stays direct, so the least direct gap has nearly the same slope."]}, "run_times": {"this_property": ["r²SCAN relaxation in a fixed cell, 5 runs (9 atoms, 448 k-points): from 9 s (2 steps) to 14 s (4 steps) on 16 vCPUs (AMD EPYC), summing to 57 s.", "r²SCAN single point with band energies, 3 runs (9 atoms, 81 k-points, bands at 42 k-points): 8 to 11 s each on 4 vCPUs (AMD EPYC), summing to 27 s.", "Together these used 17 vCPU-minutes."]}}